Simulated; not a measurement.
{"formula": "C12H18N2O2", "space_group": "P2_1/c", "property": "Bader charges", "method": {"name": "r²SCAN+rVV10, with Bader's analysis of the density", "program": "our DFT code", "known_error": "In our tests on over 100 crystals, our DFT code's and VASP's mean charges of an element differed by 0.01 e in the median, and by about 0.3 e at most, in perchlorates, where our DFT code's match a calculation with all the electrons."}, "notes": ["Sites are numbered by element in the order of the structure's list, and are given only where an element's atoms differ by 0.05 e or more.", "A Bader charge is not an oxidation state: in a salt it's usually smaller, and in an alloy it also counts how the atoms share the space.", "Our own script averages the atoms' charges, and gives any maximum of the density on a bond between two like atoms of a non-metal or metalloid to those atoms.", "The remaining notes are on the crystal's structure and ground state.", "In a crystal of molecules, the gap in r²SCAN+rVV10 was typically 35 to 45% narrower than by G₀W₀ in our tests."], "values": {"mean_charges_e": {"C": 0.37, "H": 0.03, "O": -1.24, "N": -1.29}, "charges_of_unlike_sites_e": {"C1": 0.36, "C2": 1.52, "C3": 0.32, "C4": 0.01, "C5": 0.03, "C6": 0.01, "H1": 0.05, "H2": 0.06, "H3": 0.05, "H4": 0.0, "H5": 0.06, "H6": 0.01, "H7": -0.01, "H8": 0.03, "H9": 0.03}, "mean_basin_volumes_Å3": {"C": 7.3, "H": 6.1, "O": 16.9, "N": 11.1}}, "structure": {"cell": {"a": 5.985, "b": 7.767, "c": 10.988, "beta": 98.46}, "sites": [["C", "4e", 0.0317, 0.1665, 0.4433], ["C", "4e", 0.0972, 0.6505, 0.9489], ["C", "4e", 0.2294, 0.0248, 0.2903], ["C", "4e", 0.2322, 0.2103, 0.9773], ["C", "4e", 0.364, 0.1861, 0.8702], ["C", "4e", 0.4346, 0.1406, 0.3229], ["H", "4e", 0.0851, 0.7257, 0.1315], ["H", "4e", 0.1108, 0.0805, 0.2152], ["H", "4e", 0.1678, 0.0869, 0.0043], ["H", "4e", 0.2584, 0.1168, 0.7958], ["H", "4e", 0.2774, 0.6035, 0.7643], ["H", "4e", 0.3441, 0.2361, 0.5563], ["H", "4e", 0.4474, 0.5765, 0.1055], ["H", "4e", 0.5111, 0.1053, 0.9005], ["H", "4e", 0.4793, 0.6552, 0.2576], ["O", "4e", 0.1807, 0.7181, 0.4111], ["N", "4e", 0.1096, 0.005, 0.3964]], "relaxed_in": "r²SCAN+rVV10", "starting_structure": "a measured one from the Crystallography Open Database"}, "ground_state": {"method": "r²SCAN+rVV10", "program": "our DFT code", "energy_above_hull_meV_per_atom": 110, "magnetic_order": "none"}, "run_times": {"this_property": ["Our DFT code, r²SCAN+rVV10 single point with Bader charges (68 atoms, 90 k-points): 31 s on 16 vCPUs (AMD EPYC)."]}}